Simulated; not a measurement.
{"formula": "Cs2NaFeCl6", "space_group": "Fm-3m", "property": "relaxed structure and ground state", "method": {"name": "HSEsol", "program": "dft", "in_general": "The crystal is relaxed with density functional theory in a plane-wave PAW code, using HSEsol, a hybrid of PBEsol with a quarter of exact exchange at short range, with spin. DFT starts from a learned potential's guess (PET-MAD or PET-OMat) where that lies near the starting structure, and from the starting structure too where the guess goes far. A few collinear magnetic orders are tried wherever a moment survives, and the relaxation keeps the starting symmetry unless such an order lowers it. All this is at 0 K, for perfectly ordered crystals, without zero-point energy, spin–orbit coupling, a Hubbard U or long-range dispersion forces. Here r²SCAN relaxes each crystal first and searches its magnetic orders. HSEsol then relaxes it again on a coarser k-mesh, and its energy is corrected to the usual mesh by the change that r²SCAN shows between the two. In HSE06, where we tested it, that leaves an error of about 2 meV per atom in an insulator, and up to 20 in a metal. Where both functionals give a crystal no moments and a gap of over 0.15 eV, and r²SCAN shows that the coarser mesh displaces its structure, that is corrected in the same way.", "caveats": ["HSEsol keeps HSE06's screening length, which HSE06's authors chose partly by its agreement with 13 solids' measured band gaps, and this crystal may have been among them."]}, "structure": {"cell": {"a": 10.254}, "sites": [["Cs", "8c", 0.25, 0.25, 0.25], ["Na", "4a", 0, 0, 0], ["Fe", "4b", 0.5, 0.5, 0.5], ["Cl", "24e", 0.2685, 0, 0]], "relaxed_in": "HSEsol", "starting_structure": "a measured one from the Crystallography Open Database", "before_relaxation": {"space_group": "Fm-3m", "cell": {"a": 10.34}, "sites": [["Cs", "8c", 0.25, 0.25, 0.25], ["Na", "4a", 0, 0, 0], ["Fe", "4b", 0.5, 0.5, 0.5], ["Cl", "24e", 0.2696, 0, 0]]}}, "values": {"volume_Å3_per_atom": 26.95, "density_g_per_cm3": 3.43, "formation_energy_eV_per_atom": -1.768, "band_gap_eV": 3.1, "least_direct_gap_eV": 3.1, "magnetic_order": "antiferromagnetic", "net_spin_moment_μB_per_formula_unit": 0.0, "largest_atomic_spin_moment_μB": 4.1}, "measured": ["Measured at 300 K: a = 10.340 Å (Wei et al., Journal of Materials Chemistry C, 2017; COD 7236989). The relaxed volume is 2.5% smaller. In the measured cell, the relaxed fractional coordinates put every atom within 0.02 Å of its measured place."], "notes_on_the_results": {"notes": ["Relaxed Cs₂NaFeCl₆: space group Fm-3m, 10 atoms in the primitive cell, 26.95 Å³ per atom, 3.43 g/cm³", "Neighbours: Cs has 12 Cl at 3.63 Å [CsCl₁₂ cuboctahedron]. Na has 6 Cl at 2.75 Å [NaCl₆ octahedron]. Fe has 6 Cl at 2.37 Å [FeCl₆ octahedron]. Cl has 1 Fe at 2.37 Å, 1 Na at 2.75 Å and 4 Cs at 3.63 Å.", "Formation energy: −1.768 eV per atom, from bcc Cs (space group Im-3m), bcc Na (space group Im-3m), ferromagnetic bcc Fe (space group Im-3m) and Cl₂ molecules.", "Magnetism: antiferromagnetic, with no net moment. Spins are opposed in 2/3 of the Fe–Fe pairs at 7.25 Å and in none at 10.25 Å. The spins form alternating (100) layers, 5.1 Å apart. The moments within atomic spheres, whose radii are about 0.4 of each atom's shortest bond and so grow with it, are Fe ±4.10, Cl ±0.09 μB. r²SCAN searched the magnetic orders from four collinear starts, and its best with opposed spins was then relaxed in HSEsol, as were parallel spins. In HSEsol it lies 4.4 meV per Fe below them. In r²SCAN itself, the best order with opposed spins lies 6.0 meV per Fe below parallel spins.", "r²SCAN had relaxed the crystal to 27.83 Å³ per atom.", "Band gap (HSEsol): 3.10 eV, direct. That is in the zone of the magnetic cell, which is twice as large as the crystal's primitive cell and folds its bands. On this structure r²SCAN's gap is 1.65 eV, and direct."]}, "run_times": {"this_calculation": ["r²SCAN single point, 11 runs: from 5 s (10 atoms, 3×3×3 k-mesh, light settings) to 18 s (10 atoms, 5×5×5 k-mesh, spin-polarised) on 4 vCPUs, summing to 1.9 min.", "r²SCAN single point, 2 runs (20 atoms, spin-polarised): 14 s (72 k-points) and 19 s (108 k-points) on 16 vCPUs (Intel Xeon).", "r²SCAN relaxation (10 atoms, 3×3×3 k-mesh, spin-polarised, 5 steps): 13 s on 4 vCPUs (Intel Xeon).", "HSEsol single point, 4 runs (spin-polarised): from 47 s (10 atoms, 32 k-points) to 5.9 min (20 atoms, 16 k-points) on 16 vCPUs, summing to 13 min.", "PBEsol+U single point, 2 runs (spin-polarised): 7 s (10 atoms, 2×2×2 k-mesh) and 13 s (20 atoms, 4 k-points) on 4 vCPUs (Intel Xeon).", "HSEsol relaxation, 2 runs (spin-polarised, 4 steps): 2.8 min (10 atoms, 32 k-points) and 7.7 min (20 atoms, 16 k-points) on 16 vCPUs.", "r²SCAN single point with band energies, 2 runs (20 atoms, 72 k-points, spin-polarised): 11 s (bands at 11 k-points) and 14 s (bands at 29 k-points) on 16 vCPUs (AMD EPYC).", "HSEsol single point with band energies (20 atoms, 18 k-points, bands at 2 k-points, spin-polarised): 2.7 min on 16 vCPUs (AMD EPYC).", "Together these used 7.5 vCPU-hours."]}}